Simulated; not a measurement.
{"material": "amorphous SiO₂/largely crystalline HfO₂ with an oxide layer of 75% W and 25% Ge", "family": "dipole layers between amorphous silica and largely crystalline hafnia", "design": {"dopant": "W", "codopant": "Ge", "share": 25}, "added_cations_1e14_per_cm2": {"Ge": 1.81, "W": 5.44}, "method": "Learned potentials made this structure. NEP89 quenched the two films, and PET-MAD relaxed them, and then, with every mass set to 25 u, melted the middle of the stack at 5000 K, held it at 3200 K for 4.5 ps, cooled it to 1400 K in 9 ps and then to 100 K, and relaxed it. r²SCAN at 500 eV (PAW, Γ point, dipole correction) then relaxed it for up to 12 steps, towards 0.12 eV/Å. Atoms tagged 0 stayed where the potentials put them, and those tagged 2 moved as one body. The undoped stacks' and crystalline oxides' values were calculated beforehand in the DFT code, with the same PAW files. A threshold shift is the vacuum step of a blank, which is the same stack with a layer of HfO₂, less this stack's.", "check_against_measurements": "This method missed its check: for six elements, differences between mean shifts were 0.32 V off, where 0.25 was allowed and predicting no change gives 0.44. That supports a large change's direction, and not its size. The other quantities are unchecked. No measured shift was compared for Ge. No measured shift was compared for W.", "limits": "There is no silicon channel, gate metal or fixed charge, and the layer was put at the interface by hand. The potentials have no explicit long-range electrostatics. PET-MAD's energies favour large dipoles more than r²SCAN's do, so it probably exaggerates differences between layers. The slab's free faces can set its gap. The melt's height is fixed by an assumed volume for each oxide, which the added thickness mostly repeats.", "note": "This is one small glass. Its step scatters from glass to glass by 0.6 to 1.2 V, depending on the layer, so only the mean of many is a prediction. A state's shares are as the DFT code divides it among the atoms, and another division would give other shares.", "zero_of_the_shifts": "The blank only adds HfO₂ to HfO₂, which should shift nothing, yet its vacuum step lies 0.26 ± 0.05 V from that of the stack with no layer, for an unknown cause. So the zero of these shifts is unsure by about that much, and those from the blank were mostly more negative than the measured ones.", "threshold_shift_of_all_cells_V": {"mean": -0.291, "standard_error": 0.09, "cells": 120, "mean_from_the_stack_with_no_layer": -0.028}, "r2SCAN": {"vacuum_step_hafnia_less_silica_eV": -1.548, "slab_gap_eV": 3.09, "highest_filled_state_shares": {"O": 0.96, "Si": 0.02, "Hf": 0.01, "W": 0.01, "Ge": 0.0}, "lowest_empty_state_shares": {"O": 0.38, "Si": 0.0, "Hf": 0.07, "W": 0.54, "Ge": 0.01}, "threshold_shift_V": 1.094, "largest_force_left_eV_per_angstrom": 0.058, "dopants": {"Ge": {"effective_coordination_number": 3.99, "oxygen_bond_angstrom": 1.745, "share_of_its_oxygens_on_Si": 0.25, "share_of_its_oxygens_on_Hf": 0.5}, "W": {"effective_coordination_number": 4.46, "oxygen_bond_angstrom": 1.826, "share_of_its_oxygens_on_Si": 0.15, "share_of_its_oxygens_on_Hf": 0.65}}, "Si_O_Si_bridges": 43, "oxygens_on_one_Si": 10, "O_O_bonds": 0}, "structure_from_the_learned_potentials": {"cell_angstrom": [10.5, 10.5, 31.0], "elements": "O O Si Si Si O O O Si O O Si O O Si O Si O Si Si O O O O O Si O Si O O O O Si O Si Si O O Si O O O O Si O O O O O O Si O O Si O O O O O O Si O Si O Si Si O O O Si Si O O O O O O O Hf O O Hf O Hf O Hf Hf O Hf O Hf Hf O O Hf O O O Hf O O O O O O Hf O O Hf O O Hf O O Hf O Hf O Hf O Hf Hf Hf O Hf O Hf O O O Hf O O O O O O O O O Hf O O Hf W O O O O O O O W O O W W W Ge O O O W O O O Ge O O O O O O O", "tags": "111000111001100110111010000111100000001000100111101011110011111010111000221111211121221112211211222122211221112111112111122122111212121122111112111111111111111111111111111111", "positions_angstrom": [[3.164, 9.915, 13.026], [5.225, 2.604, 9.581], [1.654, 7.125, 11.257], [5.177, 0.056, 7.163], [10.236, 8.836, 7.549], [8.065, 0.122, 8.862], [3.187, 7.374, 13.887], [6.555, 0.787, 10.889], [8.766, 5.524, 10.958], [1.141, 4.42, 7.943], [4.697, 5.555, 5.983], [0.254, 1.897, 13.908], [7.653, 7.982, 13.989], [2.021, 5.082, 5.578], [1.091, 3.98, 6.377], [5.309, 8.474, 12.926], [6.148, 4.678, 12.281], [6.965, 6.523, 7.126], [8.123, 0.658, 10.388], [4.737, 4.141, 9.633], [1.386, 6.448, 9.815], [5.476, 10.496, 8.726], [8.371, 6.507, 9.671], [4.266, 1.364, 6.764], [8.49, 2.088, 7.134], [3.159, 6.142, 6.108], [2.283, 10.496, 5.793], [5.203, 1.04, 9.964], [10.036, 0.554, 14.435], [1.194, 2.457, 10.398], [5.049, 4.784, 11.086], [9.384, 10.019, 6.753], [2.674, 8.983, 6.307], [4.204, 9.258, 6.884], [2.622, 1.268, 6.777], [8.585, 3.684, 6.79], [8.774, 4.814, 7.97], [2.877, 6.382, 7.696], [2.095, 1.138, 9.983], [6.706, 0.15, 6.557], [2.934, 7.616, 5.425], [1.292, 8.655, 7.138], [1.667, 5.946, 12.386], [8.154, 0.487, 7.284], [1.854, 2.555, 6.198], [1.248, 10.476, 10.7], [3.165, 4.463, 9.448], [9.065, 10.111, 11.241], [1.757, 1.53, 13.452], [9.471, 7.399, 7.356], [2.84, 0.544, 14.141], [7.084, 4.106, 6.199], [8.971, 2.046, 10.376], [10.22, 2.884, 11.014], [4.124, 1.421, 14.503], [7.532, 4.607, 11.458], [10.009, 3.853, 5.944], [5.543, 4.683, 8.346], [5.921, 3.465, 13.307], [0.468, 8.196, 11.485], [10.471, 9.497, 10.672], [0.362, 2.962, 15.162], [3.701, 8.448, 12.764], [2.164, 1.002, 8.336], [6.13, 7.47, 13.897], [2.068, 5.464, 8.759], [10.118, 2.654, 12.624], [9.962, 4.452, 10.651], [3.648, 0.915, 10.505], [8.352, 6.4, 7.989], [6.032, 5.204, 6.873], [10.206, 9.215, 9.13], [9.345, 3.3, 23.931], [1.839, 10.16, 23.312], [10.011, 1.752, 22.119], [9.241, 0.064, 16.956], [8.66, 2.966, 16.807], [9.743, 3.355, 19.858], [3.282, 8.561, 23.76], [7.921, 5.159, 18.302], [7.734, 6.964, 20.478], [4.76, 3.273, 14.904], [9.924, 8.644, 25.575], [5.852, 3.716, 22.558], [1.87, 1.565, 25.237], [3.051, 1.524, 23.574], [3.685, 8.661, 19.828], [4.999, 5.716, 22.764], [0.268, 9.522, 15.551], [4.099, 3.342, 23.727], [8.656, 1.381, 23.726], [0.564, 0.079, 21.551], [2.362, 5.146, 21.498], [6.78, 4.716, 24.471], [5.877, 10.398, 22.651], [2.067, 4.833, 18.023], [9.736, 6.994, 23.69], [7.182, 7.707, 25.502], [5.907, 6.58, 24.55], [2.167, 7.195, 19.496], [9.85, 10.135, 23.435], [1.474, 3.516, 23.437], [1.951, 8.612, 25.391], [6.834, 1.892, 22.839], [5.526, 7.49, 15.442], [0.596, 6.887, 25.15], [1.693, 6.776, 23.452], [1.986, 1.647, 21.821], [5.925, 7.239, 21.575], [4.532, 1.243, 21.797], [1.862, 4.991, 25.46], [3.381, 1.494, 20.198], [7.605, 4.526, 21.81], [6.062, 6.021, 13.198], [8.758, 5.111, 20.204], [2.338, 10.223, 20.219], [8.69, 5.204, 23.692], [4.577, 2.66, 18.751], [0.784, 3.37, 21.426], [0.216, 8.37, 17.245], [1.203, 6.825, 21.313], [2.993, 5.137, 23.751], [0.482, 3.349, 25.131], [2.604, 7.115, 16.67], [8.352, 8.503, 24.097], [9.866, 1.384, 25.419], [3.63, 4.832, 19.668], [10.175, 5.13, 21.878], [10.3, 6.367, 19.677], [7.349, 10.297, 24.095], [0.871, 6.642, 17.912], [9.886, 5.174, 25.472], [8.196, 9.298, 19.288], [5.366, 8.352, 23.313], [7.391, 6.841, 23.103], [2.853, 8.134, 21.794], [3.912, 6.727, 24.812], [4.278, 10.484, 23.998], [10.352, 8.557, 21.2], [4.602, 6.631, 20.244], [9.469, 1.823, 18.537], [7.716, 9.168, 21.996], [10.209, 0.556, 19.792], [0.658, 10.234, 25.025], [1.284, 3.705, 16.636], [1.408, 5.265, 15.156], [4.485, 0.185, 18.893], [4.584, 8.129, 18.005], [6.392, 10.1, 17.214], [6.553, 4.42, 15.986], [8.772, 5.556, 14.988], [5.692, 2.041, 16.424], [4.346, 6.826, 16.756], [2.908, 3.186, 16.176], [3.106, 7.875, 11.354], [7.984, 9.363, 17.494], [2.653, 5.542, 13.954], [5.677, 1.392, 18.05], [9.066, 6.946, 13.906], [0.726, 2.342, 17.7], [2.242, 3.174, 19.968], [4.653, 5.474, 17.886], [8.206, 4.658, 16.559], [2.092, 10.216, 15.359], [3.261, 3.965, 13.437], [10.378, 7.964, 14.402], [8.663, 8.438, 20.735], [7.301, 1.6, 18.812], [4.096, 5.365, 15.266], [10.294, 5.057, 17.078], [4.876, 3.851, 20.861], [5.319, 9.129, 20.957], [9.196, 6.406, 12.256], [8.01, 7.814, 16.766]]}, "structure_after_r2SCAN": {"cell_angstrom": [10.5, 10.5, 31.0], "elements": "O O Si Si Si O O O Si O O Si O O Si O Si O Si Si O O O O O Si O Si O O O O Si O Si Si O O Si O O O O Si O O O O O O Si O O Si O O O O O O Si O Si O Si Si O O O Si Si O O O O O O O Hf O O Hf O Hf O Hf Hf O Hf O Hf Hf O O Hf O O O Hf O O O O O O Hf O O Hf O O Hf O O Hf O Hf O Hf O Hf Hf Hf O Hf O Hf O O O Hf O O O O O O O O O Hf O O Hf W O O O O O O O W O O W W W Ge O O O W O O O Ge O O O O O O O", "tags": "111000111001100110111010000111100000001000100111101011110011111010111000221111211121221112211211222122211221112111112111122122111212121122111112111111111111111111111111111111", "positions_angstrom": [[3.188, 9.907, 12.948], [5.177, 2.606, 9.562], [1.621, 7.174, 11.172], [5.177, 0.056, 7.163], [10.236, 8.836, 7.549], [8.065, 0.122, 8.862], [3.239, 7.363, 13.74], [6.559, 0.836, 10.874], [8.795, 5.523, 10.886], [1.141, 4.42, 7.943], [4.697, 5.555, 5.983], [0.269, 1.91, 13.767], [7.684, 8.05, 13.811], [2.021, 5.082, 5.578], [1.091, 3.98, 6.377], [5.334, 8.461, 12.707], [6.206, 4.685, 12.199], [6.965, 6.523, 7.126], [8.121, 0.694, 10.368], [4.727, 4.152, 9.618], [1.332, 6.486, 9.746], [5.476, 10.496, 8.726], [8.359, 6.532, 9.65], [4.266, 1.364, 6.764], [8.49, 2.088, 7.134], [3.159, 6.142, 6.108], [2.283, 10.496, 5.793], [5.196, 1.047, 9.958], [10.049, 0.565, 14.276], [1.216, 2.49, 10.338], [5.084, 4.824, 11.041], [9.384, 10.019, 6.753], [2.674, 8.983, 6.307], [4.204, 9.258, 6.884], [2.622, 1.268, 6.777], [8.585, 3.684, 6.79], [8.774, 4.814, 7.97], [2.877, 6.382, 7.696], [2.102, 1.152, 9.972], [6.706, 0.15, 6.557], [2.934, 7.616, 5.425], [1.292, 8.655, 7.138], [1.646, 5.979, 12.285], [8.154, 0.487, 7.284], [1.854, 2.555, 6.198], [1.226, 10.519, 10.698], [3.154, 4.493, 9.482], [9.057, 10.157, 11.238], [1.777, 1.543, 13.326], [9.471, 7.399, 7.356], [2.856, 0.562, 14.028], [7.084, 4.106, 6.199], [8.983, 2.072, 10.285], [10.234, 2.911, 10.911], [4.144, 1.438, 14.373], [7.586, 4.576, 11.386], [10.009, 3.853, 5.944], [5.543, 4.683, 8.346], [5.952, 3.465, 13.207], [0.456, 8.241, 11.474], [10.454, 9.542, 10.66], [0.353, 2.982, 15.013], [3.721, 8.455, 12.62], [2.164, 1.002, 8.336], [6.169, 7.512, 13.723], [2.068, 5.464, 8.759], [10.118, 2.686, 12.515], [9.999, 4.478, 10.55], [3.645, 0.904, 10.504], [8.352, 6.4, 7.989], [6.032, 5.204, 6.873], [10.206, 9.215, 9.13], [9.316, 3.358, 23.712], [1.81, 10.218, 23.093], [9.999, 1.807, 21.912], [9.235, 0.112, 16.761], [8.638, 2.989, 16.619], [9.719, 3.399, 19.662], [3.253, 8.619, 23.541], [7.896, 5.21, 18.116], [7.719, 7.018, 20.276], [4.758, 3.293, 14.759], [9.894, 8.702, 25.356], [5.825, 3.764, 22.34], [1.841, 1.624, 25.018], [3.022, 1.582, 23.355], [3.665, 8.728, 19.608], [4.968, 5.774, 22.55], [0.282, 9.576, 15.421], [4.07, 3.4, 23.507], [8.627, 1.439, 23.507], [0.542, 0.129, 21.337], [2.325, 5.209, 21.27], [6.751, 4.774, 24.252], [5.851, 10.453, 22.434], [2.062, 4.885, 17.846], [9.707, 7.052, 23.47], [7.153, 7.765, 25.283], [5.878, 6.638, 24.331], [2.14, 7.271, 19.289], [9.821, 10.193, 23.216], [1.445, 3.574, 23.218], [1.922, 8.67, 25.171], [6.811, 1.946, 22.61], [5.542, 7.543, 15.253], [0.567, 6.945, 24.931], [1.664, 6.834, 23.233], [1.962, 1.707, 21.601], [5.892, 7.293, 21.358], [4.503, 1.303, 21.587], [1.833, 5.049, 25.241], [3.357, 1.547, 19.983], [7.564, 4.587, 21.591], [6.151, 6.028, 13.11], [8.744, 5.16, 20.003], [2.308, 10.278, 20.012], [8.66, 5.262, 23.472], [4.581, 2.685, 18.566], [0.762, 3.426, 21.205], [0.184, 8.427, 17.115], [1.182, 6.888, 21.1], [2.964, 5.195, 23.532], [0.453, 3.407, 24.912], [2.597, 7.155, 16.485], [8.323, 8.562, 23.878], [9.836, 1.442, 25.199], [3.603, 4.904, 19.454], [10.137, 5.182, 21.681], [10.289, 6.406, 19.478], [7.32, 10.355, 23.875], [0.855, 6.693, 17.716], [9.857, 5.232, 25.252], [8.177, 9.349, 19.071], [5.337, 8.41, 23.094], [7.36, 6.911, 22.886], [2.826, 8.202, 21.584], [3.882, 6.785, 24.593], [4.248, 10.543, 23.779], [10.314, 8.604, 21.0], [4.556, 6.7, 20.037], [9.451, 1.865, 18.347], [7.693, 9.246, 21.774], [10.168, 0.592, 19.597], [0.628, 10.292, 24.805], [1.263, 3.728, 16.481], [1.41, 5.296, 15.018], [4.461, 0.22, 18.697], [4.58, 8.186, 17.796], [6.38, 10.154, 17.0], [6.549, 4.472, 15.811], [8.79, 5.616, 14.852], [5.724, 2.097, 16.257], [4.343, 6.88, 16.56], [2.886, 3.202, 16.022], [3.082, 7.904, 11.225], [7.972, 9.406, 17.279], [2.66, 5.538, 13.807], [5.678, 1.418, 17.867], [9.089, 7.002, 13.78], [0.731, 2.346, 17.542], [2.224, 3.228, 19.76], [4.652, 5.527, 17.688], [8.198, 4.688, 16.387], [2.106, 10.276, 15.271], [3.255, 3.964, 13.275], [10.402, 7.999, 14.3], [8.631, 8.499, 20.522], [7.29, 1.645, 18.653], [4.103, 5.38, 15.105], [10.288, 5.07, 16.923], [4.842, 3.92, 20.652], [5.304, 9.18, 20.738], [9.245, 6.404, 12.167], [8.01, 7.86, 16.551]]}, "run_times": ["melt and quench of 2 cells with the learned potential PET-MAD, 64 runs (174 atoms): 2,269 to 6,109 s each on 4 vCPUs (AMD EPYC, Intel Xeon).", "r²SCAN relaxation, 127 runs (174 atoms): 127 to 1,361 s each on 16 vCPUs (AMD EPYC, Intel Xeon).", "HSE06 single point, 4 runs (174 atoms): 421 to 807 s each on 16 vCPUs (AMD EPYC, Intel Xeon)."]}